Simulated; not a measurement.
{"formula": "TlNpGeO5", "space_group": "C2/c", "property": "relaxed structure and formation energy", "method": {"name": "r²SCAN", "program": "dft", "known_error": "On compounds of Pa to Cm in our tests, with or without rVV10, it missed over 50 measured formation enthalpies by 0.07 to 0.08 eV per atom and 147 volumes by 2.2% on average."}, "notes": ["A learned potential took the relaxation's first steps, and DFT finished it. No distortion of lower symmetry was looked for, except any that an order of spins or orbitals brings, so the crystal may be unstable against one.", "The values with spin–orbit coupling rest on a further run, with no atom moved and the spins started along c. All the others leave it out. With Pa to Cm we haven't tested the coupling's effect on the formation energy against measurement, and it can differ much between functionals and between programs.", "The hull is built from a list of measured and predicted phases of these elements, in the same method. Most of those were relaxed by a learned potential and then loosely by DFT, which in a few left the potential's cell as it was.", "In our tests the cohesive energies of Th to Cm missed by up to 1 eV per atom.", "Without spin–orbit coupling, which lowers free atoms of Tl, Pb, Bi and Po, the cohesive energy is too high.", "A label such as O1 counts that element's sites, in the structure's order.", "Our list of phases has no other structure of this formula, so none was compared.", "A partly filled 5f shell has several states in r²SCAN, and a calculation can end in one that is up to 0.1 eV per atom above the lowest, with another gap and another ranking of the magnetic orders.", "The moments on neptunium are the spins alone, without the orbital moment, which opposes the spin and is usually as large or larger. The real moments on neptunium, and their order, may be quite different, or they may vanish.", "Neptunium has no stable isotope, so this crystal is radioactive.", "Its gap is called direct or indirect in the zone of the magnetic cell, which is twice as large as the crystal's primitive cell and folds its bands. r²SCAN puts the filled 5f levels of neptunium too high and the empty ones too low, so the real gap may be much wider than r²SCAN's, as it was by 1.5 to 2 eV in our tests of three dioxides.", "Its band edges weren't searched for again with spin–orbit coupling, so its gap with that may be too wide. Its two gaps alone don't show whether spin–orbit coupling has inverted the bands.", "With spin–orbit coupling a gap in r²SCAN is usually too narrow, unless the bands are inverted, so it needn't be nearer the real one than the gap without.", "r²SCAN can choose the wrong magnetic order, or give one to a crystal that really has none."], "values": {"formation_energy_eV_per_atom": -2.249, "energy_above_hull_meV_per_atom": 62, "cohesive_energy_eV_per_atom": 5.31, "band_gap_eV": 1.12, "gap_is_direct": false, "least_direct_gap_eV": 1.16, "density_g_per_cm3": 7.59, "volume_Å3_per_atom": 16.25, "magnetic_order": "antiferromagnetic", "kind_of_order_is_decided_in_this_method": true, "net_moment_μB_per_formula_unit": 0.0, "formation_energy_with_spin_orbit_eV_per_atom": -2.244, "band_gap_with_spin_orbit_eV": 0.8, "dimensions_of_bonding": 3, "is_polar": false, "nearest_neighbours_Å": {"Ge–O": 1.77, "Np–O": 2.07, "Tl–O": 2.68}, "neighbours": {"Tl": "7 O at 2.68 to 2.98 Å", "Np": "6 O (2 at 2.07, 2 at 2.17 and 2 at 2.20 Å) [NpO₆ octahedron, angles 83 to 97°]", "Ge": "4 O at 1.77 Å [GeO₄ tetrahedron]", "O1": "2 Np at 2.07 Å (146° apart) and 1 Tl at 2.68 Å", "O2": "1 Ge at 1.77 Å, 1 Np at 2.20 Å and 2 Tl at 2.81 and 2.98 Å", "O3": "1 Ge at 1.77 Å, 1 Np at 2.17 Å and 1 Tl at 2.83 Å"}, "shortest_distances_of_other_pairs_Å": {"Tl–Ge": 3.52, "Np–Ge": 3.64, "Tl–Np": 3.73, "Np–Np": 3.97}, "lowest_mixture_of_other_formulas": [{"formula": "Tl2Np2O7", "space_group": "Imma", "share_of_atoms": 0.344, "formation_energy_eV_per_atom": -2.484, "structure_is_by_analogy": true}, {"formula": "GeO2", "space_group": "P4_2/mnm", "share_of_atoms": 0.258, "formation_energy_eV_per_atom": -1.818, "structure_is_from": "the Materials Project"}, {"formula": "Tl8Ge5O14", "space_group": "R-3c", "share_of_atoms": 0.211, "formation_energy_eV_per_atom": -1.406, "structure_is_from": "the Materials Project"}, {"formula": "NpO2", "space_group": "Fm-3m", "share_of_atoms": 0.188, "formation_energy_eV_per_atom": -3.689, "structure_is_from": "the Materials Project"}], "energy_above_that_mixture_meV_per_atom": 62}, "structure": {"cell": {"a": 7.375, "b": 9.851, "c": 7.943, "beta": 115.68}, "sites": [["Tl", "4e", 0, 0.333, 0.25], ["Np", "4a", 0, 0, 0], ["Ge", "4e", 0, 0.6899, 0.25], ["O", "4e", 0, 0.0608, 0.25], ["O", "8f", 0.0832, 0.206, 0.6162], ["O", "8f", 0.1976, 0.4182, 0.895]], "relaxed_in": "r²SCAN", "before_relaxation": {"source": "a calculated one from the Alexandria database", "space_group": "C2/c", "cell": {"a": 7.506, "b": 9.863, "c": 8.066, "beta": 115.87}, "sites": [["Tl", "4e", 0, 0.3313, 0.25], ["Np", "4a", 0, 0, 0], ["Ge", "4e", 0, 0.6883, 0.25], ["O", "4e", 0, 0.0546, 0.25], ["O", "8f", 0.0795, 0.2052, 0.6144], ["O", "8f", 0.1979, 0.4217, 0.8909]]}}, "notes_on_the_results": {"notes": ["Through its 7 O, Tl shares edges with 2 Tl, 4 Np and 1 Ge, and corners with 4 Ge. Through its 6 O, Np shares edges with 4 Tl, and corners with 2 Np (Np–O–Np 146°) and 4 Ge. Through its 4 O, Ge shares an edge with 1 Tl, and corners with 4 Tl and 4 Np.", "The formation energy is relative to hcp Tl, α-Np, diamond Ge and O₂ molecules."]}, "run_times": {"relaxation_and_ground_state": ["The learned potential PET-OMat, first guess at the structure, which DFT may not use (16 atoms): 8 s on 4 vCPUs (Intel Xeon).", "r²SCAN single point, 2 runs (16 atoms): 36 s (84 k-points, light settings) and 3.4 min (36 k-points, spin-polarised) on 4 vCPUs (Intel Xeon).", "r²SCAN single point, 22 runs (spin-polarised): from 22 s (16 atoms, 96 k-points, light settings) to 6.5 min (32 atoms, 90 k-points) on 16 vCPUs (Intel Xeon), summing to 43 min.", "r²SCAN relaxation (16 atoms, 84 k-points, spin-polarised, 7 steps): 4.3 min on 16 vCPUs (Intel Xeon).", "r²SCAN single point with band energies, 4 runs (32 atoms, spin-polarised): from 79 s (18 k-points, bands at 12 k-points) to 8.4 min (90 k-points, bands at 110 k-points) on 16 vCPUs (Intel Xeon), summing to 22 min.", "r²SCAN+SOC single point with band energies (32 atoms, 18 k-points, bands at 12 k-points): 11 min on 16 vCPUs (Intel Xeon).", "Together these used 22 vCPU-hours."]}}